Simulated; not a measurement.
{"material": "amorphous SiO₂/largely crystalline HfO₂ with an oxide layer of 75% Sn and 25% Y", "family": "dipole layers between amorphous silica and largely crystalline hafnia", "design": {"dopant": "Sn", "codopant": "Y", "share": 25}, "added_cations_1e14_per_cm2": {"Sn": 5.44, "Y": 1.81}, "method": "Learned potentials made this structure. NEP89 quenched the two films, and PET-MAD relaxed them, and then, with every mass set to 25 u, melted the middle of the stack at 5000 K, held it at 3200 K for 4.5 ps, cooled it to 1400 K in 9 ps and then to 100 K, and relaxed it. r²SCAN at 500 eV (PAW, Γ point, dipole correction) then relaxed it for up to 12 steps, towards 0.12 eV/Å. Atoms tagged 0 stayed where the potentials put them, and those tagged 2 moved as one body. The undoped stacks' and crystalline oxides' values were calculated beforehand in the DFT code, with the same PAW files. A threshold shift is the vacuum step of a blank, which is the same stack with a layer of HfO₂, less this stack's.", "check_against_measurements": "This method missed its check: for six elements, differences between mean shifts were 0.32 V off, where 0.25 was allowed and predicting no change gives 0.44. That supports a large change's direction, and not its size. The other quantities are unchecked. No measured shift was compared for Sn. Measured with Y alone, in other stacks: −0.14 V for 0.1 nm of its oxide, and −0.22 V for 0.7 nm (Zheng et al., IEEE Transactions on Electron Devices, 2022).", "limits": "There is no silicon channel, gate metal or fixed charge, and the layer was put at the interface by hand. The potentials have no explicit long-range electrostatics. PET-MAD's energies favour large dipoles more than r²SCAN's do, so it probably exaggerates differences between layers. The slab's free faces can set its gap. The melt's height is fixed by an assumed volume for each oxide, which the added thickness mostly repeats.", "note": "This is one small glass. Its step scatters from glass to glass by 0.6 to 1.2 V, depending on the layer, so only the mean of many is a prediction. A state's shares are as the DFT code divides it among the atoms, and another division would give other shares.", "zero_of_the_shifts": "The blank only adds HfO₂ to HfO₂, which should shift nothing, yet its vacuum step lies 0.26 ± 0.05 V from that of the stack with no layer, for an unknown cause. So the zero of these shifts is unsure by about that much, and those from the blank were mostly more negative than the measured ones. This layer's mean shift is negative from the blank and positive from the stack with no layer, so the calculation doesn't show which way it moves a threshold.", "threshold_shift_of_all_cells_V": {"mean": -0.056, "standard_error": 0.067, "cells": 123, "mean_from_the_stack_with_no_layer": 0.187}, "r2SCAN": {"vacuum_step_hafnia_less_silica_eV": -1.86, "slab_gap_eV": 3.312, "highest_filled_state_shares": {"Si": 0.0, "O": 0.95, "Hf": 0.01, "Sn": 0.01, "Y": 0.03}, "lowest_empty_state_shares": {"Si": 0.03, "O": 0.58, "Hf": 0.06, "Sn": 0.32, "Y": 0.01}, "threshold_shift_V": -0.542, "largest_force_left_eV_per_angstrom": 0.056, "dopants": {"Sn": {"effective_coordination_number": 5.31, "oxygen_bond_angstrom": 2.042, "share_of_its_oxygens_on_Si": 0.33, "share_of_its_oxygens_on_Hf": 0.63}, "Y": {"effective_coordination_number": 5.56, "oxygen_bond_angstrom": 2.283, "share_of_its_oxygens_on_Si": 0.33, "share_of_its_oxygens_on_Hf": 0.5}}, "Si_O_Si_bridges": 43, "oxygens_on_one_Si": 10, "O_O_bonds": 0}, "structure_from_the_learned_potentials": {"cell_angstrom": [10.5, 10.5, 29.0], "elements": "Si O O O O O Si Si Si O O Si O O O O Si O Si O O Si Si O O O Si O O Si O O Si Si O Si O Si O O Si Si Si O O O O O Si O O O O O O O O O Si O O O Si O Si O Si O O O Si O Hf Hf Hf O O O O O O O O O O O O Hf Hf Hf O O Hf Hf Hf O Hf Hf O Hf Hf O O O O O Hf O O O Hf Hf O Hf O O O Hf O Hf O O O O O O O O Hf O O O O O O Hf Hf Hf O Hf O O O O O O Sn O O O Sn O O Y O O Sn Sn O Y O Sn Sn O O O O", "tags": "11100010111010010101100000010100011110001100100101010010101101101001010122221122211221111112112221212121112211112111221221111222221221212221112211111111111111111111111", "positions_angstrom": [[8.927, 5.374, 11.168], [9.22, 5.539, 9.617], [5.675, 0.444, 10.194], [1.648, 9.165, 5.455], [3.771, 7.743, 5.078], [7.476, 1.032, 5.718], [4.885, 4.266, 12.613], [8.667, 5.42, 8.132], [6.92, 4.799, 14.717], [6.0, 5.124, 13.457], [1.684, 5.839, 11.141], [5.131, 8.196, 5.864], [3.023, 9.925, 13.889], [7.151, 5.95, 8.012], [3.136, 3.356, 7.021], [7.943, 8.522, 13.843], [9.757, 3.975, 6.109], [7.563, 4.539, 11.223], [4.71, 3.02, 6.993], [1.724, 9.778, 11.622], [1.58, 4.167, 9.302], [0.182, 9.459, 6.071], [2.316, 7.725, 5.774], [6.136, 0.165, 7.741], [9.752, 8.157, 5.734], [8.655, 4.036, 7.298], [6.038, 0.501, 6.181], [4.355, 9.437, 11.634], [9.465, 2.635, 5.304], [1.281, 4.289, 10.922], [4.958, 1.707, 6.055], [1.26, 6.576, 5.355], [10.224, 6.617, 5.919], [5.845, 10.019, 11.513], [4.019, 3.524, 13.788], [7.098, 2.995, 11.058], [6.345, 3.543, 15.668], [5.891, 5.716, 7.023], [1.317, 1.88, 8.322], [0.708, 3.971, 6.826], [6.036, 1.394, 8.951], [3.138, 6.531, 11.218], [0.189, 0.71, 8.481], [9.818, 6.382, 7.491], [9.595, 9.249, 11.887], [0.458, 9.828, 7.647], [9.933, 0.17, 5.356], [7.228, 2.338, 9.567], [9.016, 1.282, 6.072], [5.587, 3.108, 11.683], [6.062, 6.858, 5.849], [10.445, 0.4, 10.033], [9.345, 1.273, 7.692], [4.539, 5.926, 7.914], [3.526, 7.307, 9.811], [2.402, 7.455, 7.384], [8.342, 4.118, 14.338], [9.585, 5.311, 5.181], [2.994, 9.172, 12.444], [2.016, 3.153, 11.747], [4.741, 8.423, 7.435], [7.009, 8.864, 11.4], [0.204, 10.366, 11.543], [5.104, 2.772, 8.537], [8.306, 8.343, 12.283], [5.697, 9.625, 5.358], [1.774, 3.389, 7.891], [10.176, 4.333, 11.604], [5.662, 4.224, 6.423], [2.947, 7.562, 12.461], [3.788, 7.325, 8.191], [8.72, 6.78, 11.934], [4.458, 4.534, 23.483], [7.958, 9.787, 23.501], [6.208, 1.87, 22.386], [7.958, 0.755, 22.108], [2.764, 7.375, 20.382], [6.851, 6.059, 15.768], [6.209, 8.493, 23.87], [4.459, 3.282, 21.898], [7.962, 8.536, 21.915], [8.226, 1.467, 14.52], [9.492, 4.076, 16.753], [6.206, 5.682, 23.915], [6.204, 0.436, 23.922], [4.456, 7.1, 18.372], [6.038, 2.028, 20.223], [2.852, 6.321, 17.332], [4.48, 8.569, 19.782], [3.75, 9.583, 15.831], [6.126, 9.795, 20.014], [4.458, 0.754, 22.101], [8.185, 2.606, 16.248], [1.131, 3.604, 19.874], [4.457, 9.789, 23.498], [0.957, 0.756, 22.101], [0.958, 4.536, 23.488], [8.1, 3.87, 19.766], [4.46, 8.534, 21.914], [6.242, 0.774, 18.616], [7.956, 4.534, 23.486], [9.998, 4.714, 19.657], [2.708, 0.439, 23.919], [5.914, 9.15, 15.449], [2.85, 9.796, 19.893], [1.306, 7.303, 18.208], [2.709, 7.124, 22.395], [9.704, 3.242, 23.861], [9.735, 2.198, 20.255], [9.365, 7.587, 16.287], [4.39, 3.419, 19.77], [1.147, 8.48, 19.802], [9.711, 8.495, 23.871], [7.761, 8.514, 19.718], [7.908, 2.467, 18.355], [9.668, 7.736, 20.064], [7.958, 6.01, 22.103], [9.707, 1.873, 22.39], [2.297, 10.496, 16.724], [9.709, 7.126, 22.396], [2.71, 5.683, 23.916], [1.147, 2.377, 18.253], [7.07, 7.867, 17.838], [6.238, 7.272, 20.284], [2.733, 2.086, 20.266], [2.709, 3.243, 23.853], [0.953, 3.282, 21.904], [9.709, 0.438, 23.922], [2.708, 1.872, 22.384], [7.957, 3.283, 21.901], [6.005, 4.571, 19.598], [9.708, 5.683, 23.916], [0.959, 6.007, 22.102], [4.463, 4.858, 17.08], [0.958, 8.533, 21.914], [9.754, 1.068, 18.573], [0.958, 9.789, 23.497], [6.208, 7.125, 22.394], [6.207, 3.241, 23.855], [2.7, 0.713, 18.496], [1.414, 5.044, 16.789], [0.471, 3.025, 14.325], [4.459, 6.008, 22.097], [2.708, 8.495, 23.868], [4.19, 5.366, 11.639], [8.218, 10.311, 18.812], [9.41, 2.568, 13.222], [0.222, 1.081, 12.63], [2.778, 4.621, 19.434], [0.668, 10.276, 18.944], [6.1, 6.001, 18.078], [7.957, 5.404, 18.424], [9.891, 1.521, 16.627], [9.956, 6.094, 17.651], [4.651, 1.145, 15.233], [2.519, 2.568, 15.744], [6.483, 0.451, 14.696], [7.566, 7.97, 15.759], [8.156, 2.094, 11.856], [2.325, 1.979, 13.514], [4.411, 2.19, 18.064], [0.746, 3.199, 16.342], [4.402, 3.049, 16.03], [3.218, 7.703, 16.004], [6.119, 0.435, 12.796], [6.904, 0.981, 16.654], [4.554, 10.079, 18.014]]}, "structure_after_r2SCAN": {"cell_angstrom": [10.5, 10.5, 29.0], "elements": "Si O O O O O Si Si Si O O Si O O O O Si O Si O O Si Si O O O Si O O Si O O Si Si O Si O Si O O Si Si Si O O O O O Si O O O O O O O O O Si O O O Si O Si O Si O O O Si O Hf Hf Hf O O O O O O O O O O O O Hf Hf Hf O O Hf Hf Hf O Hf Hf O Hf Hf O O O O O Hf O O O Hf Hf O Hf O O O Hf O Hf O O O O O O O O Hf O O O O O O Hf Hf Hf O Hf O O O O O O Sn O O O Sn O O Y O O Sn Sn O Y O Sn Sn O O O O", "tags": "11100010111010010101100000010100011110001100100101010010101101101001010122221122211221111112112221212121112211112111221221111222221221212221112211111111111111111111111", "positions_angstrom": [[9.046, 5.361, 11.143], [9.297, 5.503, 9.59], [5.71, 0.44, 10.183], [1.648, 9.165, 5.455], [3.771, 7.743, 5.078], [7.476, 1.032, 5.718], [5.058, 4.336, 12.561], [8.667, 5.42, 8.132], [7.179, 4.857, 14.58], [6.184, 5.196, 13.38], [1.785, 5.808, 11.179], [5.131, 8.196, 5.864], [3.273, 10.018, 13.762], [7.151, 5.95, 8.012], [3.136, 3.356, 7.021], [8.212, 8.623, 13.742], [9.757, 3.975, 6.109], [7.678, 4.537, 11.193], [4.71, 3.02, 6.993], [2.044, 9.917, 11.484], [1.634, 4.204, 9.276], [0.182, 9.459, 6.071], [2.316, 7.725, 5.774], [6.136, 0.165, 7.741], [9.752, 8.157, 5.734], [8.655, 4.036, 7.298], [6.038, 0.501, 6.181], [4.686, 9.217, 11.658], [9.465, 2.635, 5.304], [1.406, 4.272, 10.893], [4.958, 1.707, 6.055], [1.26, 6.576, 5.355], [10.224, 6.617, 5.919], [6.081, 9.992, 11.448], [4.197, 3.601, 13.741], [7.222, 2.988, 11.008], [6.625, 3.589, 15.524], [5.891, 5.716, 7.023], [1.317, 1.88, 8.322], [0.708, 3.971, 6.826], [6.045, 1.397, 8.936], [3.211, 6.553, 11.219], [0.189, 0.71, 8.481], [9.818, 6.382, 7.491], [9.98, 9.135, 11.85], [0.458, 9.828, 7.647], [9.933, 0.17, 5.356], [7.265, 2.327, 9.516], [9.016, 1.282, 6.072], [5.72, 3.136, 11.655], [6.062, 6.858, 5.849], [10.518, 0.393, 10.033], [9.345, 1.273, 7.692], [4.539, 5.926, 7.914], [3.536, 7.328, 9.805], [2.402, 7.455, 7.384], [8.591, 4.197, 14.141], [9.585, 5.311, 5.181], [3.234, 9.197, 12.358], [2.177, 3.12, 11.65], [4.741, 8.423, 7.435], [7.349, 8.957, 11.279], [0.462, 10.36, 11.492], [5.104, 2.772, 8.537], [8.592, 8.369, 12.197], [5.697, 9.625, 5.358], [1.774, 3.389, 7.891], [10.294, 4.293, 11.567], [5.662, 4.224, 6.423], [2.977, 7.609, 12.43], [3.788, 7.325, 8.191], [8.887, 6.768, 11.909], [4.786, 4.603, 23.282], [8.286, 9.856, 23.3], [6.536, 1.939, 22.185], [8.286, 0.824, 21.908], [3.091, 7.446, 20.184], [7.173, 6.116, 15.632], [6.538, 8.561, 23.669], [4.787, 3.35, 21.697], [8.29, 8.605, 21.715], [8.493, 1.535, 14.365], [9.775, 4.155, 16.581], [6.534, 5.75, 23.714], [6.533, 0.505, 23.721], [4.744, 7.148, 18.182], [6.352, 2.081, 20.032], [3.173, 6.379, 17.089], [4.79, 8.64, 19.578], [4.064, 9.636, 15.678], [6.451, 9.841, 19.844], [4.786, 0.823, 21.9], [8.476, 2.672, 16.088], [1.459, 3.666, 19.68], [4.786, 9.857, 23.297], [1.286, 0.824, 21.901], [1.286, 4.605, 23.287], [8.44, 3.939, 19.58], [4.788, 8.603, 21.713], [6.568, 0.811, 18.45], [8.285, 4.603, 23.285], [10.335, 4.779, 19.45], [3.036, 0.507, 23.718], [6.191, 9.193, 15.311], [3.166, 9.862, 19.704], [1.65, 7.37, 17.997], [3.038, 7.193, 22.194], [10.033, 3.311, 23.66], [10.053, 2.272, 20.058], [9.655, 7.744, 16.21], [4.71, 3.47, 19.572], [1.47, 8.54, 19.598], [10.039, 8.564, 23.67], [8.094, 8.567, 19.526], [8.211, 2.535, 18.177], [10.0, 7.791, 19.869], [8.287, 6.079, 21.902], [10.035, 1.942, 22.189], [2.585, 10.476, 16.586], [10.038, 7.194, 22.195], [3.038, 5.752, 23.715], [1.446, 2.437, 18.068], [7.308, 7.97, 17.668], [6.555, 7.316, 20.074], [3.057, 2.149, 20.072], [3.037, 3.312, 23.653], [1.282, 3.351, 21.703], [10.037, 0.506, 23.722], [3.036, 1.94, 22.183], [8.286, 3.351, 21.7], [6.336, 4.609, 19.394], [10.036, 5.752, 23.715], [1.288, 6.076, 21.901], [4.752, 4.909, 16.887], [1.286, 8.602, 21.713], [10.068, 1.122, 18.386], [1.286, 9.858, 23.296], [6.537, 7.194, 22.193], [6.535, 3.309, 23.654], [3.003, 0.774, 18.308], [1.721, 5.102, 16.577], [0.726, 3.078, 14.164], [4.788, 6.076, 21.896], [3.036, 8.564, 23.667], [4.322, 5.429, 11.612], [8.544, 10.364, 18.662], [9.651, 2.629, 13.056], [0.425, 1.064, 12.581], [3.105, 4.671, 19.255], [0.979, 10.349, 18.787], [6.412, 6.088, 17.954], [8.284, 5.541, 18.307], [10.183, 1.582, 16.449], [10.293, 6.172, 17.469], [4.958, 1.196, 15.108], [2.776, 2.538, 15.628], [6.782, 0.486, 14.57], [7.855, 8.04, 15.641], [8.344, 2.109, 11.737], [2.546, 1.952, 13.409], [4.72, 2.246, 17.874], [1.024, 3.262, 16.162], [4.656, 3.104, 15.857], [3.562, 7.743, 15.76], [6.322, 0.456, 12.699], [7.258, 0.994, 16.501], [4.875, 10.132, 17.839]]}, "run_times": ["melt and quench of 2 cells with the learned potential PET-MAD, 64 runs (167 atoms): 2,192 to 5,399 s each on 4 vCPUs (AMD EPYC, Intel Xeon).", "r²SCAN relaxation, 127 runs (167 atoms): 117 to 1,279 s each on 16 vCPUs (AMD EPYC, Intel Xeon).", "HSE06 single point, 4 runs (167 atoms): 496 to 995 s each on 16 vCPUs (AMD EPYC, Intel Xeon)."]}